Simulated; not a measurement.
{"formula": "CrMnNi4Sn2", "space_group": "R-3m", "property": "magnetocrystalline anisotropy and orbital moments", "method": {"name": "r²SCAN with spin–orbit coupling, in the projected form, by second variation, summed by tetrahedra", "program": "dft", "known_error": "On 20 ferromagnetic metals in our tests, given their measured structures and orders, it had the measured easy direction for 16 and the anisotropy constant within a factor of two for 10, but another order can reverse its sign. r²SCAN has no unique form for spins that can tilt. On 60 random magnets with small cells, in the DFT code but with smearing, older PAW data and coarser k-meshes, the spin–orbit part in its multicollinear form, which we trust less, differed from the projected form's by a median of 21%, and had the other sign for 6. In the projected form, second variation came within 10% of self-consistent runs for 56 of the 58 of those that had both."}, "notes": ["The anisotropy field is 2K/M, the magnetic hardness is √(K/μ₀M²), and the bound on the energy product is for a coercivity as large as that field.", "The anisotropy is for 0 K, and includes the dipolar energy. We haven't tested the orbital moments against measurements.", "An element's sites are numbered as they come in the structure.", "The remaining notes are on the crystal's structure and ground state.", "r²SCAN puts the magnetic metals Cr, Fe and Co too low in energy beside many of their compounds, so one that has been made can seem unstable, most of all where that element is among its competing phases.", "r²SCAN can give a metal moments that are too large, or that the real one lacks, and can choose the wrong order."], "values": {"anisotropy_constant_MJ_per_m3": 0.056, "anisotropy_energy_meV_per_magnetic_atom": 0.019, "easy_axis": "c", "direction_is_clear_of_the_k_point_error": true, "anisotropy_field_T": 0.15, "magnetic_hardness_parameter": 0.29, "bound_on_the_energy_product_kJ_per_m3": 92, "spin_magnetisation_T": 0.91, "orbital_moments_μB": {"spins along c": {"Cr": -0.008, "Mn": 0.02, "Ni1": 0.026, "Ni2": 0.011}, "spins along a": {"Cr": -0.006, "Mn": 0.019, "Ni1": 0.025, "Ni2": 0.014}}}, "structure": {"cell": {"a": 4.257, "c": 20.892}, "sites": [["Cr", "3a", 0, 0, 0], ["Mn", "3b", 0, 0, 0.5], ["Ni", "6c", 0, 0, 0.1275], ["Ni", "6c", 0, 0, 0.3771], ["Sn", "6c", 0, 0, 0.252]], "relaxed_in": "r²SCAN", "starting_structure": "a calculated one from the Alexandria database"}, "ground_state": {"method": "r²SCAN", "program": "dft", "energy_above_hull_meV_per_atom": 47, "magnetic_order": "ferromagnetic"}, "notes_on_the_results": {"notes": ["Spin–orbit coupling is added to the collinear state by second variation. In r²SCAN the spin moments within atomic spheres are Cr 3.28, Mn 3.82, Ni1 0.39, Ni2 0.23 μB. The magnetic atoms are taken to be those of Cr and Mn.", "The easy axis is c. Spins at right angles to it, along a, cost 0.0190 meV per magnetic atom more, so K = 0.056 MJ/m³, to within about 0.013 from the k-points and how they are summed.", "In meV per magnetic atom, the energy along a less that along c is made of +0.0236 from spin–orbit coupling in second variation with smearing, −0.0031 from removing the smearing and −0.0016 from the dipolar fields between the atoms (without a sample's shape). Half the change in each element's spin–orbit energy is Cr +0.0029, Mn +0.0052, Ni +0.0076, Sn +0.0070. That splits what two elements cause together equally between them, and would add up to the first part if second order were exact.", "Orbital moments are means over a site's atoms, projected on orthogonalised (Löwdin) atomic orbitals, in second variation, and positive where parallel to the atom's spin.", "The dipolar part is summed over the spin density of the run without spin–orbit coupling. It leaves out each atom's field on itself, taking an atom to be all the points that lie nearest to it. With touching spheres as the atoms, it would be −0.0013 meV per magnetic atom, in place of −0.0016.", "In its projected form, r²SCAN sees the spin density only along the direction that is being tested, so a tilt of the spins away from that direction has no exchange field.", "The finest k-mesh has 3,136 points. The directions' energies are summed on it by tetrahedra, which have no smearing but converge more slowly with the k-mesh. The density, the spin and orbital moments and the elements' shares have a Gaussian smearing of 0.1 eV. The PAW data and the cutoff, of 528 eV, are the defaults of the DFT code."]}, "run_times": {"this_property": ["r²SCAN single point (8 atoms, 392 k-points, spin-polarised): 26 s on 4 vCPUs (Intel Xeon).", "NumPy and SciPy, dipolar sum over the spin density: 4 s on 4 vCPUs (Intel Xeon).", "r²SCAN single point with force-theorem magnetic anisotropy, continued from the converged state, 2 runs (8 atoms, 392 k-points, spin-polarised): 57 s and 3.0 min (3,136-point k-mesh for the non-self-consistent bands) on 4 vCPUs (Intel Xeon).", "Together these used 18 vCPU-minutes."]}}